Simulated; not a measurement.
{"formula": "In2Se3", "space_group": "R-3", "property": "effective masses", "method": {"name": "r²SCAN+rVV10 without spin–orbit coupling or phonons, as the bare bands' conductivity masses, averaged over each edge's carriers at 300 K", "program": "The DFT code and BoltzTraP2 26.3.1"}, "notes": ["A carrier's mass is the harmonic mean over directions.", "The distance to the next band is the least at one k-point, among the states within 0.1 eV of the edge.", "Spin–orbit coupling on its heavy atoms can change the masses markedly.", "Coordinates of k are in the reciprocal axes of the conventional cell."], "caution": "Some of these results are doubtful; see the notes after them.", "structure": {"cell": {"a": 6.825, "c": 19.372}, "sites": [["In", "3a", 0, 0, 0], ["In", "3b", 0, 0, 0.5], ["In", "6c", 0, 0, 0.1798], ["Se", "18f", 0.0082, 0.3543, 0.7536]], "relaxed_in": "r²SCAN+rVV10", "starting_structure": "a calculated one from the Open Quantum Materials Database"}, "values": {"electron_mass_mₑ": 0.07, "electron_masses_by_direction_mₑ": {"in the ab plane": 0.073, "along c": 0.065}, "electron_density_of_states_mass_mₑ": 0.065, "effective_density_of_conduction_states_at_300_K_per_cm3": 4.1e+17, "conduction_bottom_at": "Γ", "distance_to_the_next_conduction_band_eV": 2.24, "hole_mass_mₑ": 0.69, "hole_masses_by_direction_mₑ": {"in the ab plane": 0.51, "along c": 2.3}, "hole_density_of_states_mass_mₑ": 3.5, "effective_density_of_valence_states_at_300_K_per_cm3": 1.7e+20, "valence_top_at": "near k = (0.3, −0.16, 0.08)", "distance_to_the_next_valence_band_eV": 0.13}, "measured": ["Measured on In2Se3 (phase not stated): electron mass 0.24 m_e."], "ground_state": {"method": "r²SCAN+rVV10", "program": "dft", "energy_above_hull_meV_per_atom": 42, "magnetic_order": "none"}, "notes_on_the_results": {"notes": ["The gap of these bands, 0.14 eV, is well under HSE06's with spin–orbit coupling, 0.39, so a light band's mass is probably too light.", "The remaining notes are on the crystal's structure and ground state.", "The crystal lies 42 meV per atom above another structure of this formula, one built by analogy with a form of In₂S₃, in space group I4_1/amd.", "Another structure of this formula, a measured one (COD 2106380) in space group P6_1, lies 37 meV per atom below the crystal.", "In r²SCAN+rVV10, a gap as narrow as this crystal's is often half the real one, or less."], "on_the_method": {"known_error": "These bands' gap is far from HSE06's, which our tests don't cover, and a light band's mass can then be off by a factor of two or more."}}, "run_times": {"this_property": ["r²SCAN+rVV10 single point with band energies, 6 runs (10 atoms, 98 k-points): from 6 s (bands at 40 k-points) to 31 s (bands at 320 k-points) on 16 vCPUs, summing to 94 s.", "r²SCAN+rVV10 single point with band energies (10 atoms, 98 k-points, bands at 1 k-point): 8 s on 4 vCPUs (Intel Xeon).", "BoltzTraP2, band interpolation and Boltzmann transport (10 atoms, 5 bands, 774 irreducible k-points): 36 s on 4 vCPUs (AMD EPYC).", "Together these used 28 vCPU-minutes."]}}